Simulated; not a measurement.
{"formula": "BaBiTe2F", "space_group": "P4/nmm", "property": "spin–orbit splittings at the band edges", "method": {"name": "r²SCAN with spin–orbit coupling", "program": "dft", "known_error": "In our tests on 11 semiconductors with no atom heavier than tellurium, r²SCAN's split-off energies were typically 5% under the measured ones (in Carrier and Wei, arXiv:cond-mat/0403409), while its gaps are usually too narrow, and its spin splittings have had only one test against measurement (Sakano et al., arXiv:1205.3005)."}, "notes": ["The bands, and so the gap, were made self-consistent with spin–orbit coupling, with no atom moved.", "The crystal has an inversion, which with time reversal keeps every level twofold, so no band's spins are split.", "Coordinates of k are in the reciprocal axes of the conventional cell.", "The remaining notes are on the crystal's structure and ground state.", "The ground state's two gaps alone don't show whether spin–orbit coupling has inverted the bands.", "Without spin–orbit coupling, the gap in r²SCAN+rVV10 of a compound of Pb, Bi or Po can be far wider than the real one, as it is in PbTe and Bi₂Te₃.", "With spin–orbit coupling a gap in r²SCAN+rVV10 is usually too narrow, unless the bands are inverted, so it needn't be nearer the real one than the gap without."], "caution": "Some of these results are doubtful; see the notes after them.", "values": {"r²SCAN_gap_without_the_coupling_eV": 0.65, "r²SCAN_gap_with_the_coupling_eV": 0.08, "valence_top_at": "Γ", "conduction_bottom_at": "near k = (0.46, 0, 0)", "valence_spin_splitting_meV": 0, "valence_spin_splitting_coefficient_α_eV_Å": 0, "conduction_spin_splitting_meV": 0, "conduction_spin_splitting_coefficient_α_eV_Å": 0}, "structure": {"origin_choice": 2, "cell": {"a": 4.461, "c": 15.795}, "sites": [["Ba", "2c", 0.25, 0.25, 0.0919], ["Bi", "2c", 0.25, 0.25, 0.628], ["Te", "2c", 0.25, 0.25, 0.4026], ["Te", "2c", 0.25, 0.25, 0.8075], ["F", "2a", 0.75, 0.25, 0]], "relaxed_in": "r²SCAN+rVV10", "starting_structure": "a calculated one from the Alexandria database"}, "ground_state": {"method": "r²SCAN+rVV10", "program": "dft", "energy_above_hull_meV_per_atom": 43, "magnetic_order": "none"}, "notes_on_the_results": {"notes": ["In so narrow a gap the coupling may have inverted the bands, which this calculation doesn't check.", "Without the coupling, neither edge is a threefold level that lies clear of the other bands, so no split-off energy is given."]}, "run_times": {"this_property": ["r²SCAN single point, 2 runs (10 atoms): 8 s (32 k-points) and 14 s (144 k-points) on 4 vCPUs (AMD EPYC).", "r²SCAN single point with band energies, 4 runs (10 atoms, 72 k-points): from 13 s (bands at 31 k-points) to 29 s (bands at 62 k-points) on 4 vCPUs (AMD EPYC), summing to 72 s.", "r²SCAN+SOC single point with band energies (10 atoms, 50 k-points, with a search for the band edges over many further k-points): 17 s on 16 vCPUs (AMD EPYC).", "Together these used 11 vCPU-minutes."]}}